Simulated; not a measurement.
{"formula": "LaRh2Sn2", "space_group": "P4/nmm", "property": "plasma frequency and Fermi velocity", "method": {"name": "r²SCAN", "program": "The DFT code and BoltzTraP2 26.3.1", "known_error": "In our tests on 28 metals, its plasma frequencies missed the measured ones by 13% in the median and were mostly too high, most of all in the magnets Fe and FeSn, at 1.7 and 2.6 times the measured."}, "notes": ["BoltzTraP2 interpolated the bands from 234 irreducible k-points. The sums over the Fermi surface are at 300 K, without spin–orbit coupling. The plasma frequency is Drude's, unscreened. All electrons are taken to have one mean free path λ, which isn't calculated. Correlations that make electrons heavier are left out."], "values": {"plasma_frequency_eV": 3.98, "rms_fermi_velocity_1e5_m_per_s": 4.63, "resistivity_times_mean_free_path_1e-16_ohm_m2": 15.1, "lowest_plasma_frequency_eV": 2.42, "highest_plasma_frequency_eV": 4.56, "resistivity_times_mean_free_path_along_best_axis_1e-16_ohm_m2": 11.5, "resistivity_times_mean_free_path_along_worst_axis_1e-16_ohm_m2": 39.9}, "structure": {"origin_choice": 2, "cell": {"a": 4.511, "c": 10.726}, "sites": [["La", "2c", 0.25, 0.25, 0.2497], ["Rh", "2a", 0.75, 0.25, 0], ["Rh", "2c", 0.25, 0.25, 0.6313], ["Sn", "2b", 0.75, 0.25, 0.5], ["Sn", "2c", 0.25, 0.25, 0.8727]], "relaxed_in": "r²SCAN", "starting_structure": "a calculated one from the Open Quantum Materials Database"}, "ground_state": {"method": "r²SCAN", "program": "dft", "energy_above_hull_meV_per_atom": 0, "magnetic_order": "none"}, "notes_on_the_results": {"notes": ["The plasma frequency is 4.56 eV in the ab plane and 2.42 along c, with a root mean square of 3.98. On their own k-mesh, these sums have 0.62 states per eV and atom at the Fermi level.", "The resistivity times λ is 11.5 × 10⁻¹⁶ Ω m² in the ab plane and 39.9 along c, with a harmonic mean of 15.1."]}, "run_times": {"this_property": ["r²SCAN single point with band energies (10 atoms, 196 k-points, bands at 42 k-points): 16 s on 4 vCPUs (AMD EPYC).", "r²SCAN single point with band energies, 4 runs (10 atoms, 196 k-points): from 10 s (bands at 234 k-points) to 18 s (bands at 320 k-points) on 16 vCPUs (AMD EPYC), summing to 57 s.", "BoltzTraP2, band interpolation and Boltzmann transport, 3 runs (10 atoms, 9 bands): from 3 s (42 irreducible k-points) to 4 s (234 irreducible k-points) on 4 vCPUs (Intel Xeon), summing to 11 s.", "Together these used 17 vCPU-minutes."]}}